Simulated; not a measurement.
{"formula": "CdIn2Se4", "space_group": "P-42m", "property": "band gap", "method": {"name": "HSE06, without phonons or spin–orbit coupling, but for the values that name the coupling", "program": "dft", "known_error": "In our tests on 150 semiconductors to which it gave 1 to 4 eV, HSE06 missed the measured gap by 0.3 eV on average, and was up to about 1 eV too narrow in ionic ones."}, "notes": ["The change that spin–orbit coupling makes to the gap is from HSE06 made self-consistent with it.", "In our tests on 16 gaps under 4 eV, HSE06 with the coupling was 0.2 eV narrower than measured on average, and it can be 1 eV narrower in an ionic crystal."], "structure": {"cell": {"a": 5.797, "c": 5.953}, "sites": [["Cd", "1a", 0, 0, 0], ["In", "2f", 0.5, 0, 0.5], ["Se", "4n", 0.2747, 0.2747, 0.2323]], "relaxed_in": "r²SCAN+rVV10", "starting_structure": "a calculated one from the Materials Project"}, "values": {"band_gap_eV": 1.82, "gap_type": "direct", "valence_top_at": "Γ", "conduction_bottom_at": "Γ", "least_direct_gap_eV": 1.82, "band_gap_with_spin_orbit_eV": 1.69, "least_direct_gap_with_spin_orbit_eV": 1.69}, "measured": ["The measured band gap is 1.55 eV, an indirect gap, at an unstated temperature, by photocurrent spectroscopy, taken here to be of the form with space group P-42m (from a paper on the web site osti.gov).", "The measured least direct gap is 1.72 eV, at an unstated temperature, by photocurrent spectroscopy (from a paper on the web site osti.gov).", "A measured gap includes the effects of vibrations and of spin–orbit coupling, which usually narrow it, and an optical one is lower again by the exciton's binding. Where the gap is indirect, a value that isn't said to be direct or indirect may be the lowest direct gap.", "Measured: band gap 1.48 eV (α, indirect, optical absorption).", "Measured: smallest direct gap 1.65 eV (α, thermoreflectance)."], "ground_state": {"method": "r²SCAN+rVV10", "program": "dft", "energy_above_hull_meV_per_atom": 0, "band_gap_eV": 1.35, "magnetic_order": "none"}, "run_times": {"this_property": ["HSE06 single point with band energies (7 atoms, 5×5×5 k-mesh, bands at 4 k-points): 40 s on 16 vCPUs (AMD EPYC).", "r²SCAN+SOC single point with band energies (7 atoms, 36 k-points, with a search for the band edges over many further k-points): 9 s on 16 vCPUs (AMD EPYC).", "HSE06+SOC single point (7 atoms, 5×5×5 k-mesh): 3.5 min on 16 vCPUs (AMD EPYC).", "r²SCAN single point, 2 runs (7 atoms): 10 s (48 k-points) and 16 s (200 k-points) on 4 vCPUs (AMD EPYC).", "r²SCAN single point with band energies, 4 runs (7 atoms, 48 k-points): from 11 s (bands at 7 k-points) to 21 s (bands at 54 k-points) on 4 vCPUs (AMD EPYC), summing to 55 s.", "Together these used 74 vCPU-minutes."]}}